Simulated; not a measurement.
{"formula": "Tl2CO3", "space_group": "C2/m", "property": "dielectric response", "method": {"name": "r²SCAN perturbation theory for the field, and r²SCAN+rVV10 finite displacements for the vibrations, at 0 K", "program": "dft", "known_error": "In our tests against measurements, in r²SCAN, electronic permittivities of main-group and closed-shell compounds were typically 4% too high (65 crystals), and static ones under 20 were 4% off (85, mostly measured at room temperature)."}, "notes": ["The indices and the reflectance, at normal incidence, hold well below the gap and above the vibrations, and the polarisability is by Clausius and Mossotti's relation. A single permittivity is a mean over directions, and the single index and the reflectance follow from the mean electronic permittivity. The principal indices are listed lowest first, and the birefringence is their spread.", "Tensors have x along a and y in the plane of a and b, and a Born tensor is that of the atom at its site's listed position, with a row for each direction of the field. An element's sites are numbered in the structure's order.", "The listed frequencies are harmonic, at Γ and transverse, with each degenerate set given once. Stability away from Γ wasn't calculated.", "The values leave out spin–orbit coupling.", "The remaining notes are on the crystal's structure and ground state.", "The gap in r²SCAN+rVV10 is typically 20 to 30% too narrow, by our tests.", "With spin–orbit coupling a gap in r²SCAN+rVV10 is usually too narrow, so it needn't be nearer the real one than the gap without."], "values": {"static_permittivity": 16.0, "electronic_permittivity": 4.5, "ionic_permittivity": 11.5, "refractive_index": 2.12, "principal_refractive_indices": [1.976, 2.165, 2.217], "birefringence": 0.24, "reflectance_below_the_gap": 0.129, "electronic_polarisability_Å3_per_formula_unit": 13.2, "static_permittivity_tensor": [[13.8, 0, -0.9], [0, 20.6, 0], [-0.9, 0, 13.7]], "electronic_permittivity_tensor": [[4.16, 0, -0.37], [0, 4.91, 0], [-0.37, 0, 4.43]], "born_charges_e": [{"site": "Tl1", "mean": 1.94, "tensor": [[1.78, 0, 0.01], [0, 2.42, 0], [0.08, 0, 1.63]]}, {"site": "Tl2", "mean": 1.94, "tensor": [[2.23, 0, -0.11], [0, 1.48, 0], [-0.33, 0, 2.11]]}, {"site": "C", "mean": 2.21, "tensor": [[0.58, 0, -1.67], [0, 3.74, 0], [-1.58, 0, 2.32]]}, {"site": "O1", "mean": -1.99, "tensor": [[-1.62, 0, 0.61], [0, -1.83, 0], [0.55, 0, -2.52]]}, {"site": "O2", "mean": -2.05, "tensor": [[-1.48, 0.28, 0.58], [0.28, -2.9, -0.12], [0.64, -0.12, -1.77]]}], "infrared_active_frequencies_cm-1": [36, 47, 77, 91, 125, 133, 145, 182, 190, 673, 679, 838, 1058, 1349, 1396], "permittivity_that_each_adds": [0.07, 0.6, 0.33, 3.35, 2.66, 3.0, 0.6, 0.46, 0.05, 0.02, 0.03, 0.0, 0.0, 0.18, 0.14], "other_optical_frequencies_cm-1": [37, 39, 51, 55, 61, 88, 108, 116, 147, 158, 176, 194, 671, 677, 845, 1059, 1337, 1415], "highest_polar_longitudinal_frequency_cm-1": 1457}, "measured": ["Measured: static permittivity 17 (at 75 cm wavelength (400 MHz)).", "Measured: static permittivity 17 (at 400 MHz)."], "structure": {"cell": {"a": 12.233, "b": 5.34, "c": 7.462, "beta": 122.83}, "sites": [["Tl", "4i", 0.0825, 0, 0.3056], ["Tl", "4i", 0.3652, 0, 0.2401], ["C", "4i", 0.3386, 0, 0.8064], ["O", "4i", 0.3333, 0, 0.6302], ["O", "8j", 0.1582, 0.2906, 0.103]], "relaxed_in": "r²SCAN+rVV10", "starting_structure": "a calculated one from the Materials Project"}, "ground_state": {"method": "r²SCAN+rVV10", "program": "dft", "energy_above_hull_meV_per_atom": 0, "magnetic_order": "none"}, "notes_on_the_results": {"notes": ["Light that passes straight through the layers has indices of 2.164 and 2.217, which differ by 0.053.", "For a field straight across the layers the static permittivity is 12.9. Of the 11.5 that the ions add to the mean permittivity, 3.35 comes from the vibration at 91 cm⁻¹ (kinetic energy 67% O and 23% Tl), 3.00 from that at 133 cm⁻¹ (73% O, 15% C and 12% Tl) and 2.66 from that at 125 cm⁻¹ (67% O, 17% C and 16% Tl). The lowest vibration that adds 0.1 or more is at 47 cm⁻¹ (85% Tl and 14% O), and adds 0.60. The polar vibrations' mean frequency, weighted by what each adds and taken over inverse squares, is 101 cm⁻¹. That leaves out those under 47 cm⁻¹, which together add only 0.07.", "The lowest optical vibration's kinetic energy is 96% Tl, and the highest one's 73% C and 27% O.", "The structure's symmetry forbids piezoelectricity."]}, "run_times": {"this_property": ["r²SCAN+rVV10 finite-difference Γ-point phonons with their ground state (12 atoms, 45 k-points): 55 s on 16 vCPUs (Intel Xeon).", "r²SCAN DFPT permittivity and Born charges with their ground state (12 atoms, 45 k-points, further k-points of its own for the field's response): 11 s on 16 vCPUs (AMD EPYC).", "Together these used 18 vCPU-minutes."]}}